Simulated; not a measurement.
{"formula": "Ir3Si7", "space_group": "Im-3m", "property": "surface energy and band edges", "of": {"face": "(1 1 1)", "termination": "half a plane of Si, with Ir3Si3 at 0.82 Å beneath it as cut"}, "method": {"name": "r²SCAN on a slab, with HSE06 for the band edges that are marked so", "program": "dft", "known_error": "In our tests on ten faces, ionisation energies were on average 0.4 eV off in HSE06 and 0.8 in r²SCAN, and up to 1.1 and 1.7 too low (MgO), and seven faces' affinities 0.3 and 0.4 eV off on average, and up to 0.9 and 1.2; the surface energy is untested."}, "notes": ["The band edges given are the crystal's own.", "Broken Si–Si bonds may be left dangling, and a face that rebonds can have a far lower energy and other band edges.", "The surface stress is rough: in our test on one face of a metal, it went from 0.8 to 1.9 N/m with the mesh and the thickness.", "The cut leaves half of one plane on each side, and a face that ends in a whole plane can have very different values.", "The cut breaks 14.8 Ir–Si (2.46 to 2.50 Å), 2.5 Ir–Ir (2.71 Å) and 1.6 Si–Si (2.37 Å) bonds per nm², besides 4.9 Si–Si (2.83 Å) contacts, for the two new faces together.", "The slab is bare and stoichiometric. A learned potential (PET-OMat) chose its cut and starting positions, from which r²SCAN relaxed it, with its middle held. A reconstruction may have been missed.", "The values leave out spin–orbit coupling.", "The remaining notes are on the crystal's structure and ground state.", "In an intermetallic compound, boride, carbide or silicide of a transition metal, the gap in r²SCAN can be too wide as well as too narrow."], "caution": "Some of these results are doubtful; see the notes after them.", "values": {"surface_energy_J_per_m2": 1.44, "ionisation_energy_eV": 4.77, "electron_affinity_eV": 4.25, "ionisation_energy_hse06_eV": 4.87, "electron_affinity_hse06_eV": 4.1, "work_function_eV": 4.71, "gap_at_face_eV": 0.0, "tensile_surface_stress_averaged_over_directions_N_per_m": 1.2, "outer_atoms_move_out_from_slab_middle_A": {"Si": -0.17}}, "structure": {"cell": {"a": 8.39}, "sites": [["Ir", "12e", 0.3385, 0, 0], ["Si", "12d", 0.25, 0, 0.5], ["Si", "16f", 0.1684, 0.1684, 0.1684]], "relaxed_in": "r²SCAN", "starting_structure": "a guess, made by putting other elements into another crystal's structure, and relaxing or resizing it with learned potentials", "slab": {"atoms": 160, "thickness_A": 19.4, "surface_cell": {"a": 11.86, "b": 11.86, "gamma": 60.0}}}, "ground_state": {"method": "r²SCAN", "program": "dft", "energy_above_hull_meV_per_atom": 60, "magnetic_order": "none"}, "notes_on_the_results": {"notes": ["The face has states of its own at the Fermi level. Moments or a larger reconstruction could open a gap and lower the energy.", "The band edges in HSE06 rest on its gap for the crystal, of 0.78 eV. In our tests on eight semiconductors of Ru or Ir, HSE06's gaps were 0.3 eV wider than measured on average, and r²SCAN's were the nearer in six.", "HSE06 was run on a mesh that is coarse for a slab with no gap, so its band edges are less sure.", "The surface stress isn't converged with thickness: a thinner slab gives 0.4 N/m."]}, "run_times": {"this_property": ["The learned potential PET-OMat, first guess at the structure, which DFT may not use (20 atoms): 7 s on 4 vCPUs (AMD EPYC).", "The learned potential PET-OMat, screening and relaxations of candidate slabs, 3 runs (at most 128 atoms): from 1.8 min (1 face) to 5.0 min (7 faces) on 16 vCPUs (AMD EPYC), summing to 9.2 min.", "r²SCAN single point, 24 runs: from 11 s (100 atoms, 4 k-points, cell with vacuum) to 6.0 min (100 atoms, 40 k-points, cell with vacuum) on 16 vCPUs, summing to 47 min.", "r²SCAN single point, 4 runs: from 26 s (20 atoms, 96 k-points) to 48 s (40 atoms, 9 k-points, cell with vacuum) on 4 vCPUs (Intel Xeon), summing to 2.5 min.", "r²SCAN relaxation in a fixed cell, 15 runs (cell with vacuum): from 16 s (40 atoms, 16 k-points, 6 steps) to 4.7 min (100 atoms, 20 k-points, 8 steps) on 16 vCPUs, summing to 25 min.", "HSE06 single point with band energies (20 atoms, 4×4×4 k-mesh, bands at 2 k-points): 42 s on 16 vCPUs (AMD EPYC).", "r²SCAN single point with band energies (20 atoms, 4×4×4 k-mesh, bands at 1 k-point): 9 s on 4 vCPUs (Intel Xeon).", "HSE06 single point, 5 runs (cell with vacuum): from 93 s (60 atoms, 6 k-points) to 6.6 min (80 atoms, 6 k-points) on 16 vCPUs, summing to 17 min.", "Together these used 27 vCPU-hours.", "These runs were for 6 cuts of its faces together."]}}